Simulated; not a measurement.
{"formula": "La6RuAu5", "space_group": "Immm", "property": "Mössbauer parameters", "of": {"nucleus": "99Ru"}, "method": {"name": "r²SCAN", "program": "dft", "known_error": "In our tests its isomer shifts missed 11 measured ones by 0.06 mm/s on average, of a range of 1.9."}, "notes": ["The parameters are for atoms at rest. Velocities are for the γ ray of 89.4 keV. The coupling is eQVzz, for the excited level's tabulated quadrupole moment Q of +231 mb (Stone, IAEA, INDC(NDS)-0833, 2021).", "The isomer shift is against Ru metal, from the density at the nucleus by a straight line that is fitted to the measured shifts of 11 sites. Four of those are complex ions, which we calculated in salts of our own choice. We haven't compared this nucleus's calculated couplings with measured ones.", "Spin–orbit coupling is left out, which can move the gradients at and beside Au. In our tests it moved some heavy elements' by next to nothing, and Bi's in Bi₂Se₃ by over half."], "caution": "Some of these results are doubtful; see the notes after them.", "values": {"sites": {"Ru": {"isomer_shift_mm_per_s": 0.14, "quadrupole_coupling_mm_per_s": 0.03}}}, "structure": {"cell": {"a": 5.247, "b": 7.445, "c": 15.925}, "sites": [["La", "4g", 0, 0.2312, 0], ["La", "8l", 0, 0.2602, 0.3428], ["Ru", "2b", 0, 0.5, 0.5], ["Au", "2c", 0.5, 0.5, 0], ["Au", "4i", 0, 0, 0.1854], ["Au", "4j", 0.5, 0, 0.3307]], "relaxed_in": "r²SCAN", "starting_structure": "a calculated one from the Alexandria database"}, "ground_state": {"method": "r²SCAN", "program": "dft", "energy_above_hull_meV_per_atom": 73, "magnetic_order": "none"}, "notes_on_the_results": {"notes": ["At Ru, a coarser mesh of k-points changes the quadrupole coupling by 0.01 mm/s.", "So its gradient, in 10²¹ V/m², isn't given as a value: Vzz = +0.35 along c and η = 0.48.", "By Löwdin's projections, Ru's d orbitals hold 7.53 electrons, and dxy + dx²−y² − (dxz + dyz)/2 − dz² is −0.01, with z along the axis of Vzz. These counts move charge from anions to cations, so they compare only between sites with like neighbours, and to about 0.03 electron. A positive imbalance makes Vzz more positive, but uneven p orbitals, which aren't counted, often outweigh it."]}, "run_times": {"this_property": ["r²SCAN single point with electric field gradients, 2 runs (12 atoms): 16 s (320 k-points) and 25 s (576 k-points) on 16 vCPUs.", "r²SCAN single point (12 atoms, 320 k-points): 21 s on 16 vCPUs (AMD EPYC).", "Together these used 17 vCPU-minutes."]}}